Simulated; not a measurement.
{"material": "amorphous SiO₂/largely crystalline HfO₂ with an oxide layer of Ce, at 10.9×10¹⁴ cations/cm²", "family": "thinner and thicker dipole layers between amorphous silica and largely crystalline hafnia", "design": {"dopant": "Ce", "codopant": null, "share": 50, "cations": 12}, "added_cations_1e14_per_cm2": {"Ce": 10.88}, "method": "Learned potentials made this structure. NEP89 quenched the two films, and PET-MAD relaxed them, and then, with every mass set to 25 u, melted the middle of the stack at 5000 K, held it at 3200 K for 4.5 ps, cooled it to 1400 K in 9 ps and then to 100 K, and relaxed it. r²SCAN at 500 eV (PAW, Γ point, dipole correction) then relaxed it for up to 12 steps, towards 0.12 eV/Å. Atoms tagged 0 stayed where the potentials put them, and those tagged 2 moved as one body. The undoped stacks' and crystalline oxides' values were calculated beforehand in the DFT code, with the same PAW files. A threshold shift is the vacuum step of a blank, which is the same stack with a layer of HfO₂, less this stack's. The blank's layer has as many cations as this one. What HSE06 adds to the blank is taken from a blank with eight. No cell was tested for whether bonds still join the silica to the hafnia.", "check_against_measurements": "At this dose the method failed its check. With La, Al and Y, mean shifts from the blank were 0.37 V off, where predicting no shift gives 0.29, though the three came out in the measured order. From the stack with no layer, which wasn't the check's zero, they were 0.20 V off. The measured values were interpolated or scaled from other doses, and the other elements and quantities are unchecked at this one. No measured shift was compared for Ce.", "limits": "There is no silicon channel, gate metal or fixed charge, and the layer was put at the interface by hand. The potentials have no explicit long-range electrostatics. PET-MAD's energies favour large dipoles more than r²SCAN's do, so it probably exaggerates differences between layers. The slab's free faces can set its gap. The melt's height is fixed by an assumed volume for each oxide, which the added thickness mostly repeats.", "note": "This is one small glass. Its step scatters from glass to glass by 0.6 to 1.2 V, depending on the layer, so only the mean of many is a prediction. A state's shares are as the DFT code divides it among the atoms, and another division would give other shares.", "zero_of_the_shifts": "The blank only adds HfO₂ to HfO₂, which should shift nothing, yet its vacuum step lies 0.41 ± 0.05 V from that of the stack with no layer, for an unknown cause. So the zero of these shifts is unsure by about that much, and those from the blank were mostly more negative than the measured ones.", "threshold_shift_of_all_cells_V": {"mean": -0.742, "standard_error": 0.063, "cells": 125, "mean_from_the_stack_with_no_layer": -0.341}, "r2SCAN": {"vacuum_step_hafnia_less_silica_eV": -1.286, "slab_gap_eV": 1.28, "highest_filled_state_shares": {"Si": 0.0, "O": 0.93, "Hf": 0.04, "Ce": 0.03}, "lowest_empty_state_shares": {"Si": 0.0, "O": 0.05, "Hf": 0.0, "Ce": 0.95}, "threshold_shift_V": -1.275, "largest_force_left_eV_per_angstrom": 0.625, "dopants": {"Ce": {"effective_coordination_number": 5.33, "oxygen_bond_angstrom": 2.262, "share_of_its_oxygens_on_Si": 0.49, "share_of_its_oxygens_on_Hf": 0.4}}, "Si_O_Si_bridges": 36, "oxygens_on_one_Si": 24, "O_O_bonds": 0}, "structure_from_the_learned_potentials": {"cell_angstrom": [10.5, 10.5, 31.0], "elements": "Si O O O O O Si Si Si O O Si O O O O Si O Si O O Si Si O O O Si O O Si O O Si Si O Si O Si O O Si Si Si O O O O O Si O O O O O O O O O Si O O O Si O Si O Si O O O Si O Hf Hf Hf O O O O O O O O O O O O Hf Hf Hf O O Hf Hf Hf O Hf Hf O Hf Hf O O O O O Hf O O O Hf Hf O Hf O O O Hf O Hf O O O O O O O O Hf O O O O O O Hf Hf Hf O Hf O O O O Ce O Ce Ce O O O O O O O O Ce O Ce O O O O O O O O Ce O O Ce O O Ce Ce Ce O Ce O Ce", "tags": "111000101110100101011000000101000111100011001001010100101011011010010101222211222112211111121122212121211122111121112212211112222212212122211122111111111111111111111111111111111111", "positions_angstrom": [[9.254, 5.232, 11.422], [8.902, 5.422, 9.844], [3.835, 1.475, 13.288], [1.648, 9.165, 5.59], [3.771, 7.743, 5.212], [7.476, 1.032, 5.853], [10.185, 3.548, 15.7], [8.667, 5.42, 8.267], [1.76, 10.001, 15.296], [4.172, 5.274, 20.594], [2.32, 3.064, 11.671], [5.131, 8.196, 5.999], [3.039, 5.009, 14.016], [7.151, 5.95, 8.147], [3.136, 3.356, 7.156], [1.1, 6.61, 13.855], [9.757, 3.975, 6.244], [10.486, 4.176, 11.342], [4.71, 3.02, 7.128], [7.494, 1.79, 12.611], [1.82, 4.286, 9.347], [0.182, 9.459, 6.206], [2.316, 7.725, 5.909], [6.136, 0.165, 7.876], [9.752, 8.157, 5.869], [8.655, 4.036, 7.433], [6.038, 0.501, 6.316], [9.644, 2.37, 16.71], [9.465, 2.635, 5.439], [1.541, 4.26, 10.953], [4.958, 1.707, 6.19], [1.26, 6.576, 5.49], [10.224, 6.617, 6.054], [4.572, 8.909, 15.193], [9.77, 10.227, 17.792], [5.756, 2.312, 10.05], [4.428, 10.396, 19.88], [5.891, 5.716, 7.158], [1.317, 1.88, 8.457], [0.708, 3.971, 6.961], [6.977, 10.374, 9.29], [7.02, 3.339, 12.412], [0.189, 0.71, 8.616], [9.818, 6.382, 7.626], [3.196, 9.66, 14.676], [0.458, 9.828, 7.782], [9.933, 0.17, 5.491], [8.357, 9.531, 9.169], [9.016, 1.282, 6.207], [6.081, 3.768, 13.672], [6.062, 6.858, 5.984], [3.609, 7.591, 9.89], [9.345, 1.273, 7.827], [4.539, 5.926, 8.049], [8.162, 4.477, 12.326], [2.402, 7.455, 7.519], [9.139, 9.468, 12.469], [9.585, 5.311, 5.316], [2.984, 8.215, 11.259], [2.065, 5.654, 11.518], [4.741, 8.423, 7.57], [3.674, 9.65, 11.587], [6.018, 3.212, 15.187], [5.104, 2.772, 8.672], [2.409, 6.132, 13.031], [5.697, 9.625, 5.493], [1.774, 3.389, 8.026], [9.47, 6.725, 12.017], [5.662, 4.224, 6.558], [3.355, 7.384, 12.613], [3.788, 7.325, 8.326], [5.612, 9.095, 13.964], [4.402, 4.645, 25.348], [7.902, 9.897, 25.366], [6.152, 1.98, 24.251], [7.902, 0.865, 23.973], [6.294, 10.068, 21.522], [2.396, 7.33, 18.279], [6.154, 8.603, 25.735], [4.403, 3.392, 23.763], [7.906, 8.646, 23.78], [7.842, 7.509, 20.19], [6.819, 1.824, 15.305], [6.15, 5.792, 25.78], [6.149, 0.546, 25.787], [9.449, 6.24, 18.4], [7.944, 4.982, 20.197], [2.618, 6.499, 20.15], [6.227, 6.177, 20.407], [5.127, 3.821, 17.782], [4.498, 7.792, 19.914], [4.402, 0.864, 23.966], [8.007, 5.743, 17.083], [0.724, 3.377, 21.614], [4.402, 9.899, 25.363], [0.902, 0.866, 23.966], [0.902, 4.646, 25.353], [9.604, 6.151, 20.531], [4.405, 8.644, 23.779], [6.275, 1.172, 20.014], [7.901, 4.644, 25.351], [9.67, 2.214, 22.194], [2.652, 0.549, 25.784], [7.089, 10.247, 18.807], [6.111, 2.227, 22.081], [6.179, 5.495, 18.414], [2.654, 7.234, 24.26], [9.649, 3.353, 25.726], [6.095, 2.04, 18.063], [9.446, 9.999, 21.278], [4.603, 3.639, 21.72], [4.502, 8.999, 21.585], [9.655, 8.605, 25.736], [7.9, 8.837, 21.669], [0.485, 9.372, 14.543], [0.606, 7.584, 20.082], [7.903, 6.12, 23.968], [9.652, 1.983, 24.255], [9.56, 7.461, 22.167], [9.654, 7.236, 24.261], [2.654, 5.793, 25.781], [9.25, 4.868, 15.778], [2.717, 7.57, 21.922], [1.668, 10.0, 19.532], [4.492, 3.151, 15.81], [2.654, 3.353, 25.718], [0.898, 3.392, 23.769], [9.653, 0.548, 25.788], [2.652, 1.982, 24.249], [7.902, 3.393, 23.766], [2.87, 1.264, 18.174], [9.652, 5.793, 25.781], [0.904, 6.117, 23.967], [0.559, 7.122, 16.273], [0.903, 8.643, 23.779], [7.974, 3.484, 21.627], [0.902, 9.9, 25.362], [6.153, 7.235, 24.259], [6.151, 3.351, 25.72], [2.849, 1.234, 20.274], [6.05, 7.526, 22.112], [5.157, 9.702, 16.529], [4.404, 6.118, 23.962], [2.652, 8.605, 25.733], [0.126, 8.249, 17.994], [10.277, 2.924, 14.192], [0.796, 1.245, 17.822], [3.684, 9.283, 18.159], [4.045, 7.492, 15.826], [1.418, 8.587, 11.036], [1.788, 9.559, 16.88], [6.258, 4.776, 21.914], [1.505, 1.102, 15.487], [6.589, 4.3, 16.298], [1.195, 5.097, 20.51], [7.901, 2.216, 20.137], [9.756, 7.535, 14.439], [3.39, 4.823, 17.787], [2.323, 0.879, 11.278], [4.634, 1.408, 10.785], [1.26, 3.911, 16.044], [1.032, 2.172, 19.992], [6.246, 9.644, 10.569], [2.859, 10.334, 21.858], [2.695, 2.607, 22.01], [7.107, 1.437, 9.8], [1.115, 0.962, 12.836], [2.535, 2.703, 14.202], [8.21, 7.358, 16.029], [4.527, 2.577, 19.991], [5.623, 0.057, 12.391], [8.524, 10.24, 15.148], [0.178, 0.396, 10.175], [9.738, 8.742, 10.715], [7.416, 0.503, 16.949], [0.848, 9.266, 21.558], [9.67, 4.68, 21.921], [9.483, 0.875, 13.802], [6.179, 3.534, 11.02], [2.494, 5.925, 16.271]]}, "structure_after_r2SCAN": {"cell_angstrom": [10.5, 10.5, 31.0], "elements": "Si O O O O O Si Si Si O O Si O O O O Si O Si O O Si Si O O O Si O O Si O O Si Si O Si O Si O O Si Si Si O O O O O Si O O O O O O O O O Si O O O Si O Si O Si O O O Si O Hf Hf Hf O O O O O O O O O O O O Hf Hf Hf O O Hf Hf Hf O Hf Hf O Hf Hf O O O O O Hf O O O Hf Hf O Hf O O O Hf O Hf O O O O O O O O Hf O O O O O O Hf Hf Hf O Hf O O O O Ce O Ce Ce O O O O O O O O Ce O Ce O O O O O O O O Ce O O Ce O O Ce Ce Ce O Ce O Ce", "tags": "111000101110100101011000000101000111100011001001010100101011011010010101222211222112211111121122212121211122111121112212211112222212212122211122111111111111111111111111111111111111", "positions_angstrom": [[9.259, 5.152, 11.415], [8.957, 5.482, 9.839], [3.997, 1.382, 13.189], [1.648, 9.165, 5.59], [3.771, 7.743, 5.212], [7.476, 1.032, 5.853], [10.097, 3.579, 15.593], [8.667, 5.42, 8.267], [1.672, 10.024, 15.24], [4.082, 5.284, 20.521], [2.357, 3.032, 11.733], [5.131, 8.196, 5.999], [3.202, 4.942, 13.964], [7.151, 5.95, 8.147], [3.136, 3.356, 7.156], [1.201, 6.511, 13.983], [9.757, 3.975, 6.244], [10.49, 4.094, 11.321], [4.71, 3.02, 7.128], [7.472, 1.628, 12.557], [1.846, 4.243, 9.378], [0.182, 9.459, 6.206], [2.316, 7.725, 5.909], [6.136, 0.165, 7.876], [9.752, 8.157, 5.869], [8.655, 4.036, 7.433], [6.038, 0.501, 6.316], [9.846, 2.687, 16.951], [9.465, 2.635, 5.439], [1.564, 4.203, 10.984], [4.958, 1.707, 6.19], [1.26, 6.576, 5.49], [10.224, 6.617, 6.054], [4.476, 8.85, 15.094], [9.596, 10.17, 17.674], [5.604, 2.195, 10.06], [4.381, 10.39, 19.802], [5.891, 5.716, 7.158], [1.317, 1.88, 8.457], [0.708, 3.971, 6.961], [6.91, 10.275, 9.274], [7.002, 3.184, 12.41], [0.189, 0.71, 8.616], [9.818, 6.382, 7.626], [3.162, 9.754, 14.702], [0.458, 9.828, 7.782], [9.933, 0.17, 5.491], [8.325, 9.495, 9.157], [9.016, 1.282, 6.207], [6.271, 3.598, 13.799], [6.062, 6.858, 5.984], [3.594, 7.556, 9.894], [9.345, 1.273, 7.827], [4.539, 5.926, 8.049], [8.102, 4.324, 12.138], [2.402, 7.455, 7.519], [8.998, 9.404, 12.309], [9.585, 5.311, 5.316], [2.951, 8.149, 11.262], [2.04, 5.612, 11.557], [4.741, 8.423, 7.57], [3.593, 9.594, 11.615], [6.268, 2.911, 15.263], [5.104, 2.772, 8.672], [2.45, 6.068, 13.06], [5.697, 9.625, 5.493], [1.774, 3.389, 8.026], [9.478, 6.602, 12.106], [5.662, 4.224, 6.558], [3.362, 7.333, 12.608], [3.788, 7.325, 8.326], [5.529, 9.019, 13.887], [4.353, 4.68, 25.24], [7.853, 9.932, 25.258], [6.103, 2.015, 24.143], [7.853, 0.9, 23.866], [6.225, 10.069, 21.495], [2.322, 7.226, 18.187], [6.105, 8.638, 25.627], [4.354, 3.427, 23.655], [7.857, 8.682, 23.672], [7.801, 7.456, 20.052], [7.13, 1.542, 15.294], [6.101, 5.827, 25.672], [6.1, 0.581, 25.679], [9.564, 6.126, 18.384], [7.924, 4.959, 20.064], [2.544, 6.535, 20.123], [6.176, 6.143, 20.296], [5.08, 3.567, 17.764], [4.367, 7.816, 19.819], [4.353, 0.899, 23.858], [8.01, 5.597, 17.206], [0.683, 3.359, 21.528], [4.353, 9.934, 25.255], [0.853, 0.901, 23.858], [0.853, 4.681, 25.245], [9.584, 6.12, 20.495], [4.356, 8.679, 23.671], [6.267, 1.094, 19.911], [7.852, 4.68, 25.243], [9.629, 2.204, 22.074], [2.603, 0.584, 25.676], [7.073, 10.008, 18.893], [6.05, 2.233, 21.954], [6.055, 5.34, 18.372], [2.605, 7.27, 24.152], [9.6, 3.388, 25.618], [6.037, 1.694, 17.927], [9.367, 9.974, 21.078], [4.565, 3.647, 21.61], [4.443, 9.019, 21.511], [9.606, 8.64, 25.628], [7.827, 8.813, 21.525], [0.512, 9.307, 14.384], [0.583, 7.584, 20.063], [7.854, 6.155, 23.86], [9.602, 2.018, 24.147], [9.481, 7.486, 22.068], [9.605, 7.271, 24.153], [2.605, 5.828, 25.673], [9.239, 4.959, 15.715], [2.669, 7.608, 21.874], [1.661, 9.93, 19.417], [4.692, 2.769, 15.748], [2.604, 3.388, 25.61], [0.849, 3.428, 23.661], [9.604, 0.583, 25.68], [2.603, 2.017, 24.141], [7.853, 3.428, 23.658], [2.832, 1.25, 18.083], [9.603, 5.828, 25.673], [0.855, 6.153, 23.859], [0.4, 7.186, 16.213], [0.854, 8.678, 23.671], [7.926, 3.456, 21.505], [0.853, 9.935, 25.254], [6.104, 7.27, 24.151], [6.102, 3.386, 25.612], [2.851, 1.262, 20.155], [5.995, 7.527, 21.98], [5.129, 9.518, 16.474], [4.355, 6.153, 23.854], [2.603, 8.64, 25.625], [0.004, 8.22, 18.005], [9.655, 2.741, 14.261], [0.685, 1.221, 17.782], [3.554, 9.254, 18.096], [3.887, 7.438, 15.643], [1.38, 8.486, 11.024], [1.641, 9.526, 16.808], [6.225, 4.775, 21.787], [1.398, 1.122, 15.444], [6.738, 3.976, 16.424], [1.16, 5.08, 20.462], [7.841, 2.208, 19.995], [9.656, 7.551, 14.505], [3.385, 4.564, 17.392], [2.224, 0.824, 11.282], [4.429, 1.232, 10.593], [1.216, 3.932, 15.508], [0.995, 2.099, 19.925], [6.115, 9.443, 10.435], [2.791, 10.372, 21.755], [2.68, 2.628, 21.881], [6.966, 1.294, 9.927], [1.08, 0.989, 12.87], [2.806, 2.65, 14.223], [8.108, 7.292, 16.308], [4.531, 2.634, 19.8], [5.589, -0.064, 12.252], [8.536, 9.725, 15.032], [0.148, 0.332, 10.161], [9.711, 8.6, 10.635], [7.293, -0.032, 16.904], [0.785, 9.333, 21.492], [9.616, 4.66, 21.848], [9.306, 0.71, 13.731], [5.948, 3.323, 11.166], [2.358, 5.914, 16.137]]}, "run_times": ["melt and quench of 2 cells with the learned potential PET-MAD, 64 runs (180 atoms): 2,544 to 5,465 s each on 4 vCPUs (AMD EPYC, Intel Xeon).", "r²SCAN relaxation, 127 runs (180 atoms): 558 to 12,392 s each on 16 vCPUs (AMD EPYC, Intel Xeon).", "HSE06 single point, 4 runs (180 atoms): 775 to 987 s each on 16 vCPUs (AMD EPYC, Intel Xeon)."]}